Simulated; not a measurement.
{"material": "amorphous Sc₀.₆Ca₀.₄O₁.₃ on GaN", "family": "amorphous insulators on GaN and silicon carbide", "design": {"channel": "GaN", "host": "Sc", "guest": "Ca", "share": 0.4, "nitrogen": 0}, "what": "one periodic stack of amorphous Sc₀.₆Ca₀.₄O₁.₃ and GaN(0001), with two interfaces", "formula": "Ca20Ga120Sc30H18N120O74", "method": "Quenched from the melt with the learned potential PET-MAD, and partly relaxed in r²SCAN with the channel's inner planes held. The barriers use this stack's line-up, HSE06 edges for the channel, and dielectric-dependent PBE0 edges for the vibrating glass. The channel is two mirrored halves, whose backs are capped with hydrogen and face each other across a gap.", "check_against_measurements": {"summary": "Barriers for holes were compared with 18 photoemission values from three groups, mostly of simple oxides on GaN. A change of insulator within one group's values was 0.63 eV off, against 1.03 eV for predicting no change, but among the metal oxides alone it was hardly better than predicting no change. Barriers for electrons failed the same check (1.6 eV off, no better than no change), and oxynitrides, the interface's own dipole and the other properties are unchecked.", "properties": {"barrier for holes": {"bar": "missed, with an error in a change of 0.63 eV, where 0.5 was allowed and predicting no change gives 1.03", "least_change_taken_as_resolved": "0.65 eV"}}, "failed": {"barrier for electrons": "an error in a change of 1.63 eV, against a bar of 0.50 and 1.60 for predicting no change"}}, "known_limit": "Against 12 measured cases on GaN and SiC, ten of this method's conduction edges were within about 0.8 eV, as often high as low. MgO's was about 3 eV too low, and that of an oxide of Al and Ti 1.5 eV too high. So a change in the barrier for electrons between insulators was no better than predicting none.", "caveats": ["By our own rule, a cell is partly crystallised if its cations' strongest Bragg peak is over half a perfect crystal's. Glassy ones have 0.15 to 0.4 of it, and some lie between.", "The hybrid's gaps of these glasses can miss those of real films by about 2 eV either way. Silica's is 9.9 eV against a measured 8.9 (Afanas'ev and Stesmans, 2000), and MgO's barriers on GaN are 2.3 eV for holes and 0.1 for electrons, against a measured 1.2 and 2.8 (Supardan and colleagues, 2019)."], "quench_ps": 13.8, "partly_crystallised": false, "strongest_bragg_peak_of_the_cations": 0.357, "barriers_ev": {"electrons": 1.444, "holes": 1.056}, "r2scan_gap_at_one_k_point_ev": 2.144, "largest_force_left_ev_angstrom": 0.063, "structure_from_learned_potential": {"lattice_angstrom": [[9.567, 5.524, 0.0], [-9.567, 5.524, 0.0], [0.0, 0.0, 47.889]], "sites_fractional": [["Ga", 0.0045, 0.5086, 0.5865], ["Ga", 0.1705, 0.8381, 0.5859], ["Ga", 0.0051, 0.0057, 0.5844], ["Ga", 0.1733, 0.3404, 0.5857], ["Ga", 0.3378, 0.6719, 0.587], ["Ga", 0.3392, 0.1735, 0.5852], ["Ga", 0.505, 0.5064, 0.586], ["Ga", 0.671, 0.8383, 0.5858], ["Ga", 0.5072, 0.0071, 0.5862], ["Ga", 0.6727, 0.3413, 0.5861], ["Ga", 0.8374, 0.6731, 0.5865], ["Ga", 0.8387, 0.1731, 0.5854], ["N", 0.1722, 0.6724, 0.5728], ["N", 0.3381, 0.0052, 0.5729], ["N", 0.1714, 0.1725, 0.5722], ["N", 0.3391, 0.5063, 0.5726], ["N", 0.5043, 0.838, 0.5729], ["N", 0.5057, 0.3402, 0.5725], ["N", 0.6709, 0.6717, 0.5727], ["N", 0.8371, 0.0047, 0.5723], ["N", 0.6725, 0.1748, 0.5726], ["N", 0.8377, 0.5072, 0.5726], ["N", 0.0034, 0.8377, 0.5724], ["N", 0.0061, 0.3411, 0.573], ["Ga", 0.1675, 0.6672, 0.532], ["Ga", 0.3339, 0.0004, 0.5319], ["Ga", 0.1674, 0.1676, 0.5315], ["Ga", 0.3343, 0.5011, 0.5318], ["Ga", 0.5003, 0.8336, 0.532], ["Ga", 0.501, 0.3344, 0.5317], ["Ga", 0.6673, 0.6672, 0.5318], ["Ga", 0.8335, 0.0004, 0.5315], ["Ga", 0.6673, 0.1678, 0.5318], ["Ga", 0.8339, 0.5009, 0.5319], ["Ga", 0.0003, 0.8333, 0.5316], ["Ga", 0.0009, 0.3346, 0.532], ["N", 0.0, 0.5, 0.5183], ["N", 0.1667, 0.8333, 0.5183], ["N", 0.0, 0.0, 0.5183], ["N", 0.1667, 0.3333, 0.5183], ["N", 0.3333, 0.6667, 0.5183], ["N", 0.3333, 0.1667, 0.5183], ["N", 0.5, 0.5, 0.5183], ["N", 0.6667, 0.8333, 0.5183], ["N", 0.5, 0.0, 0.5183], ["N", 0.6667, 0.3333, 0.5183], ["N", 0.8333, 0.6667, 0.5183], ["N", 0.8333, 0.1667, 0.5183], ["Ga", 0.0, 0.5, 0.4774], ["Ga", 0.1667, 0.8333, 0.4774], ["Ga", 0.0, 0.0, 0.4774], ["Ga", 0.1667, 0.3333, 0.4774], ["Ga", 0.3333, 0.6667, 0.4774], ["Ga", 0.3333, 0.1667, 0.4774], ["Ga", 0.5, 0.5, 0.4774], ["Ga", 0.6667, 0.8333, 0.4774], ["Ga", 0.5, 0.0, 0.4774], ["Ga", 0.6667, 0.3333, 0.4774], ["Ga", 0.8333, 0.6667, 0.4774], ["Ga", 0.8333, 0.1667, 0.4774], ["N", 0.1667, 0.6667, 0.4641], ["N", 0.3333, 1.0, 0.4641], ["N", 0.1667, 0.1667, 0.4641], ["N", 0.3333, 0.5, 0.4641], ["N", 0.5, 0.8333, 0.4641], ["N", 0.5, 0.3333, 0.4641], ["N", 0.6667, 0.6667, 0.4641], ["N", 0.8333, 1.0, 0.4641], ["N", 0.6667, 0.1667, 0.4641], ["N", 0.8333, 0.5, 0.4641], ["N", 0.0, 0.8333, 0.4641], ["N", 1.0, 0.3333, 0.4641], ["Ga", 0.1667, 0.6667, 0.4232], ["Ga", 0.3333, 1.0, 0.4232], ["Ga", 0.1667, 0.1667, 0.4232], ["Ga", 0.3333, 0.5, 0.4232], ["Ga", 0.5, 0.8333, 0.4232], ["Ga", 0.5, 0.3333, 0.4232], ["Ga", 0.6667, 0.6667, 0.4232], ["Ga", 0.8333, 1.0, 0.4232], ["Ga", 0.6667, 0.1667, 0.4232], ["Ga", 0.8333, 0.5, 0.4232], ["Ga", 0.0, 0.8333, 0.4232], ["Ga", 1.0, 0.3333, 0.4232], ["N", 0.0, 0.5, 0.4098], ["N", 0.1667, 0.8333, 0.4098], ["N", 0.0, 0.0, 0.4098], ["N", 0.1667, 0.3333, 0.4098], ["N", 0.3333, 0.6667, 0.4098], ["N", 0.3333, 0.1667, 0.4098], ["N", 0.5, 0.5, 0.4098], ["N", 0.6667, 0.8333, 0.4098], ["N", 0.5, 0.0, 0.4098], ["N", 0.6667, 0.3333, 0.4098], ["N", 0.8333, 0.6667, 0.4098], ["N", 0.8333, 0.1667, 0.4098], ["Ga", 0.0, 0.5, 0.369], ["Ga", 0.1667, 0.8333, 0.369], ["Ga", 0.0, 0.0, 0.369], ["Ga", 0.1667, 0.3333, 0.369], ["Ga", 0.3333, 0.6667, 0.369], ["Ga", 0.3333, 0.1667, 0.369], ["Ga", 0.5, 0.5, 0.369], ["Ga", 0.6667, 0.8333, 0.369], ["Ga", 0.5, 0.0, 0.369], ["Ga", 0.6667, 0.3333, 0.369], ["Ga", 0.8333, 0.6667, 0.369], ["Ga", 0.8333, 0.1667, 0.369], ["N", 0.1667, 0.6667, 0.3556], ["N", 0.3333, 1.0, 0.3556], ["N", 0.1667, 0.1667, 0.3556], ["N", 0.3333, 0.5, 0.3556], ["N", 0.5, 0.8333, 0.3556], ["N", 0.5, 0.3333, 0.3556], ["N", 0.6667, 0.6667, 0.3556], ["N", 0.8333, 1.0, 0.3556], ["N", 0.6667, 0.1667, 0.3556], ["N", 0.8333, 0.5, 0.3556], ["N", 0.0, 0.8333, 0.3556], ["N", 1.0, 0.3333, 0.3556], ["H", 0.3333, 1.0, 0.3343], ["H", 0.1667, 0.1667, 0.3343], ["H", 0.3333, 0.5, 0.3343], ["H", 0.5, 0.8333, 0.3343], ["H", 0.6667, 0.6667, 0.3343], ["H", 0.6667, 0.1667, 0.3343], ["H", 0.8333, 0.5, 0.3343], ["H", 0.0, 0.8333, 0.3343], ["H", 1.0, 0.3333, 0.3343], ["Ga", 0.0005, 0.4978, 0.008], ["Ga", 0.1624, 0.8316, 0.0007], ["Ga", 0.9983, 0.9955, 0.9999], ["Ga", 0.165, 0.3282, 0.9984], ["Ga", 0.3305, 0.6648, 0.998], ["Ga", 0.3287, 0.1615, 0.9994], ["Ga", 0.4989, 0.496, 0.9985], ["Ga", 0.6616, 0.8247, 0.9986], ["Ga", 0.4974, 0.9954, 0.999], ["Ga", 0.6607, 0.324, 0.999], ["Ga", 0.8303, 0.6643, 0.9981], ["Ga", 0.8268, 0.163, 0.9985], ["N", 0.1661, 0.6657, 0.0143], ["N", 0.3312, 0.9968, 0.0133], ["N", 0.1632, 0.163, 0.0136], ["N", 0.3317, 0.4973, 0.0119], ["N", 0.4974, 0.8286, 0.0127], ["N", 0.498, 0.33, 0.0128], ["N", 0.6643, 0.6599, 0.0131], ["N", 0.8295, 0.9965, 0.012], ["N", 0.6627, 0.1624, 0.0137], ["N", 0.8297, 0.4953, 0.012], ["N", 0.9938, 0.8276, 0.0137], ["N", 0.9975, 0.3281, 0.013], ["Ga", 0.1692, 0.6688, 0.0552], ["Ga", 0.3339, 0.0004, 0.0539], ["Ga", 0.1665, 0.1661, 0.054], ["Ga", 0.3336, 0.4999, 0.0532], ["Ga", 0.5002, 0.833, 0.0535], ["Ga", 0.4994, 0.3331, 0.0537], ["Ga", 0.6661, 0.6659, 0.0537], ["Ga", 0.8326, 0.9991, 0.0533], ["Ga", 0.666, 0.1659, 0.054], ["Ga", 0.8306, 0.4997, 0.0545], ["Ga", 0.9989, 0.8327, 0.0541], ["Ga", 0.9998, 0.33, 0.0547], ["N", 0.0, 0.5, 0.0676], ["N", 0.1667, 0.8333, 0.0676], ["N", 0.0, 0.0, 0.0676], ["N", 0.1667, 0.3333, 0.0676], ["N", 0.3333, 0.6667, 0.0676], ["N", 0.3333, 0.1667, 0.0676], ["N", 0.5, 0.5, 0.0676], ["N", 0.6667, 0.8333, 0.0676], ["N", 0.5, 0.0, 0.0676], ["N", 0.6667, 0.3333, 0.0676], ["N", 0.8333, 0.6667, 0.0676], ["N", 0.8333, 0.1667, 0.0676], ["Ga", 0.0, 0.5, 0.1085], ["Ga", 0.1667, 0.8333, 0.1085], ["Ga", 0.0, 0.0, 0.1085], ["Ga", 0.1667, 0.3333, 0.1085], ["Ga", 0.3333, 0.6667, 0.1085], ["Ga", 0.3333, 0.1667, 0.1085], ["Ga", 0.5, 0.5, 0.1085], ["Ga", 0.6667, 0.8333, 0.1085], ["Ga", 0.5, 0.0, 0.1085], ["Ga", 0.6667, 0.3333, 0.1085], ["Ga", 0.8333, 0.6667, 0.1085], ["Ga", 0.8333, 0.1667, 0.1085], ["N", 0.1667, 0.6667, 0.1218], ["N", 0.3333, 1.0, 0.1218], ["N", 0.1667, 0.1667, 0.1218], ["N", 0.3333, 0.5, 0.1218], ["N", 0.5, 0.8333, 0.1218], ["N", 0.5, 0.3333, 0.1218], ["N", 0.6667, 0.6667, 0.1218], ["N", 0.8333, 1.0, 0.1218], ["N", 0.6667, 0.1667, 0.1218], ["N", 0.8333, 0.5, 0.1218], ["N", 0.0, 0.8333, 0.1218], ["N", 1.0, 0.3333, 0.1218], ["Ga", 0.1667, 0.6667, 0.1627], ["Ga", 0.3333, 1.0, 0.1627], ["Ga", 0.1667, 0.1667, 0.1627], ["Ga", 0.3333, 0.5, 0.1627], ["Ga", 0.5, 0.8333, 0.1627], ["Ga", 0.5, 0.3333, 0.1627], ["Ga", 0.6667, 0.6667, 0.1627], ["Ga", 0.8333, 1.0, 0.1627], ["Ga", 0.6667, 0.1667, 0.1627], ["Ga", 0.8333, 0.5, 0.1627], ["Ga", 0.0, 0.8333, 0.1627], ["Ga", 1.0, 0.3333, 0.1627], ["N", 0.0, 0.5, 0.1761], ["N", 0.1667, 0.8333, 0.1761], ["N", 0.0, 0.0, 0.1761], ["N", 0.1667, 0.3333, 0.1761], ["N", 0.3333, 0.6667, 0.1761], ["N", 0.3333, 0.1667, 0.1761], ["N", 0.5, 0.5, 0.1761], ["N", 0.6667, 0.8333, 0.1761], ["N", 0.5, 0.0, 0.1761], ["N", 0.6667, 0.3333, 0.1761], ["N", 0.8333, 0.6667, 0.1761], ["N", 0.8333, 0.1667, 0.1761], ["Ga", 0.0, 0.5, 0.2169], ["Ga", 0.1667, 0.8333, 0.2169], ["Ga", 0.0, 0.0, 0.2169], ["Ga", 0.1667, 0.3333, 0.2169], ["Ga", 0.3333, 0.6667, 0.2169], ["Ga", 0.3333, 0.1667, 0.2169], ["Ga", 0.5, 0.5, 0.2169], ["Ga", 0.6667, 0.8333, 0.2169], ["Ga", 0.5, 0.0, 0.2169], ["Ga", 0.6667, 0.3333, 0.2169], ["Ga", 0.8333, 0.6667, 0.2169], ["Ga", 0.8333, 0.1667, 0.2169], ["N", 0.1667, 0.6667, 0.2303], ["N", 0.3333, 1.0, 0.2303], ["N", 0.1667, 0.1667, 0.2303], ["N", 0.3333, 0.5, 0.2303], ["N", 0.5, 0.8333, 0.2303], ["N", 0.5, 0.3333, 0.2303], ["N", 0.6667, 0.6667, 0.2303], ["N", 0.8333, 1.0, 0.2303], ["N", 0.6667, 0.1667, 0.2303], ["N", 0.8333, 0.5, 0.2303], ["N", 0.0, 0.8333, 0.2303], ["N", 1.0, 0.3333, 0.2303], ["H", 0.3333, 1.0, 0.2516], ["H", 0.1667, 0.1667, 0.2516], ["H", 0.3333, 0.5, 0.2516], ["H", 0.5, 0.8333, 0.2516], ["H", 0.6667, 0.6667, 0.2516], ["H", 0.6667, 0.1667, 0.2516], ["H", 0.8333, 0.5, 0.2516], ["H", 0.0, 0.8333, 0.2516], ["H", 1.0, 0.3333, 0.2516], ["Sc", 0.8459, 0.5189, 0.6502], ["O", 0.4278, 0.547, 0.732], ["O", 0.1472, 0.8199, 0.9632], ["O", 0.808, 0.5341, 0.7255], ["Sc", 0.6113, 0.4991, 0.7171], ["O", 0.0332, 0.8218, 0.7336], ["O", 0.0079, 0.1645, 0.6708], ["O", 0.3254, 0.2982, 0.912], ["O", 0.9228, 0.807, 0.8497], ["O", 0.6467, 0.6789, 0.7929], ["Sc", 0.4843, 0.6563, 0.817], ["Ca", 0.1763, 0.6813, 0.6538], ["O", 0.8913, 0.262, 0.8499], ["O", 0.5653, 0.1208, 0.845], ["Sc", 0.9881, 0.9568, 0.8801], ["O", 0.213, 0.0407, 0.8541], ["Ca", 0.5833, 0.0385, 0.7145], ["O", 0.1907, 0.3473, 0.6245], ["Ca", 0.5161, 0.8514, 0.6515], ["O", 0.4976, 0.9943, 0.9608], ["O", 0.521, 0.0164, 0.6241], ["O", 0.5741, 0.8158, 0.8426], ["O", 0.8368, 0.9897, 0.8645], ["Ca", 0.8113, 0.9063, 0.8205], ["O", 0.2073, 0.6722, 0.7307], ["Ca", 0.827, 0.9922, 0.9405], ["O", 0.2443, 0.1771, 0.7763], ["O", 0.1789, 0.0261, 0.6703], ["O", 0.0165, 0.1265, 0.7373], ["O", 0.4893, 0.1567, 0.9114], ["Sc", 0.5672, 0.7137, 0.7534], ["O", 0.5018, 0.1931, 0.6753], ["Ca", 0.1045, 0.866, 0.8186], ["O", 0.2129, 0.5247, 0.6775], ["Sc", 0.747, 0.2457, 0.8262], ["Sc", 0.3519, 0.1921, 0.6997], ["O", 0.8178, 0.1997, 0.7249], ["O", 0.67, 0.5201, 0.6737], ["O", 0.007, 0.6675, 0.9124], ["Ca", 0.9512, 0.4477, 0.717], ["O", 0.8397, 0.6842, 0.6257], ["O", 0.5147, 0.5153, 0.6256], ["O", 0.5385, 0.8267, 0.7264], ["Ca", 0.3155, 0.837, 0.9379], ["O", 0.2481, 0.0581, 0.7283], ["O", 0.1635, 0.8416, 0.6245], ["Sc", 0.8649, 0.1694, 0.8855], ["O", 0.3313, 0.9926, 0.8014], ["O", 0.3933, 0.7051, 0.7858], ["O", 0.0128, 0.0131, 0.6238], ["Ca", 0.0189, 0.3548, 0.6497], ["O", 0.3254, 0.175, 0.9613], ["Ca", 0.9077, 0.2042, 0.7676], ["O", 0.3047, 0.6606, 0.9605], ["O", 0.7474, 0.426, 0.8473], ["Sc", 0.1527, 0.1604, 0.9382], ["O", 0.4433, 0.4867, 0.8343], ["Sc", 0.8889, 0.0945, 0.7049], ["Sc", 0.1773, 0.179, 0.6476], ["Ca", 0.5078, 0.9469, 0.8062], ["O", 0.1415, 0.9875, 0.9115], ["O", 0.0048, 0.1359, 0.9069], ["Sc", 0.3147, 0.1288, 0.89], ["O", 0.6658, 0.7973, 0.9609], ["Sc", 0.6677, 0.6576, 0.935], ["Sc", 0.6468, 0.1368, 0.9362], ["Sc", 0.404, 0.1469, 0.7659], ["O", 0.9984, 0.5197, 0.6248], ["O", 0.5259, 0.6604, 0.9051], ["O", 0.3442, 0.3322, 0.6714], ["O", 0.6781, 0.3603, 0.6252], ["Ca", 0.6182, 0.4688, 0.8171], ["O", 0.7209, 0.7042, 0.7318], ["Ca", 0.8765, 0.6887, 0.7687], ["Sc", 0.016, 0.8547, 0.6483], ["Sc", 0.1848, 0.6238, 0.7721], ["O", 0.3512, 0.8538, 0.6851], ["O", 0.964, 0.9064, 0.7877], ["O", 0.3487, 0.1921, 0.6239], ["Sc", 0.0073, 0.8138, 0.9369], ["O", 0.6548, 0.313, 0.96], ["Sc", 0.6519, 0.8456, 0.883], ["Ca", 0.3241, 0.5049, 0.9377], ["O", 0.421, 0.9921, 0.7456], ["Ca", 0.4619, 0.4643, 0.8796], ["O", 0.677, 0.0035, 0.9068], ["O", 0.6854, 0.8416, 0.6249], ["Ca", 0.6888, 0.1905, 0.6519], ["O", 0.1592, 0.3186, 0.9603], ["O", 0.8305, 0.6534, 0.9591], ["O", 0.8095, 0.1653, 0.9606], ["Ca", 0.8556, 0.4743, 0.9358], ["O", 0.863, 0.3824, 0.6735], ["Sc", 0.5131, 0.3492, 0.6475], ["O", 0.4597, 0.2772, 0.8633], ["O", 0.7169, 0.0221, 0.6756], ["Ca", 0.2497, 0.351, 0.752], ["Ca", 0.86, 0.6219, 0.877], ["O", 0.0072, 0.9902, 0.9613], ["O", 0.785, 0.2872, 0.9056], ["Sc", 0.0868, 0.0143, 0.7559], ["Sc", 0.4043, 0.1457, 0.8297], ["O", 0.8502, 0.8451, 0.6724], ["Sc", 0.4911, 0.3133, 0.9394], ["O", 0.9921, 0.6928, 0.6739], ["O", 0.7382, 0.0964, 0.7987], ["O", 0.4742, 0.3122, 0.7315], ["Sc", 0.845, 0.0125, 0.6455], ["O", 0.5047, 0.6643, 0.6726], ["O", 0.8288, 0.8111, 0.9083], ["O", 0.3402, 0.6669, 0.6256], ["O", 0.5064, 0.4918, 0.9588], ["O", 0.6552, 0.4684, 0.907], ["Sc", 0.3455, 0.512, 0.65], ["Sc", 0.3696, 0.6678, 0.707], ["Sc", 0.8874, 0.7285, 0.7061], ["Sc", 0.6753, 0.6833, 0.6512], ["O", 0.5433, 0.2659, 0.797], ["O", 0.0919, 0.4202, 0.7633], ["Sc", 0.6366, 0.2935, 0.8802], ["Ca", 0.3478, 0.0093, 0.648], ["O", 0.0549, 0.6732, 0.7889], ["Sc", 0.2492, 0.872, 0.7228], ["O", 0.8474, 0.1702, 0.6237]]}, "structure_after_r2scan": {"lattice_angstrom": [[9.567, 5.524, 0.0], [-9.567, 5.524, 0.0], [0.0, 0.0, 47.889]], "sites_fractional": [["Ga", 0.0021, 0.506, 0.5868], ["Ga", 0.1675, 0.8353, 0.5862], ["Ga", 0.003, 0.0033, 0.5847], ["Ga", 0.1711, 0.3382, 0.5864], ["Ga", 0.3348, 0.6684, 0.5871], ["Ga", 0.3367, 0.1718, 0.5855], ["Ga", 0.5025, 0.5041, 0.5865], ["Ga", 0.6687, 0.8355, 0.5855], ["Ga", 0.5049, 0.0048, 0.5858], ["Ga", 0.6702, 0.3394, 0.5861], ["Ga", 0.8351, 0.6709, 0.5867], ["Ga", 0.837, 0.1713, 0.5854], ["N", 0.1698, 0.6701, 0.5729], ["N", 0.3354, 0.0033, 0.573], ["N", 0.1692, 0.1708, 0.5725], ["N", 0.3368, 0.5036, 0.5729], ["N", 0.5017, 0.8352, 0.573], ["N", 0.5033, 0.3384, 0.5727], ["N", 0.6686, 0.669, 0.5728], ["N", 0.8354, 0.0028, 0.5724], ["N", 0.6709, 0.1732, 0.5726], ["N", 0.8358, 0.5053, 0.5728], ["N", 0.0012, 0.8357, 0.5726], ["N", 0.0046, 0.3393, 0.5732], ["Ga", 0.1672, 0.667, 0.5321], ["Ga", 0.3335, 0.0002, 0.532], ["Ga", 0.1671, 0.1676, 0.5317], ["Ga", 0.3339, 0.5007, 0.532], ["Ga", 0.4998, 0.8332, 0.532], ["Ga", 0.5007, 0.3343, 0.5318], ["Ga", 0.667, 0.6667, 0.5319], ["Ga", 0.8334, 0.0002, 0.5316], ["Ga", 0.6672, 0.1677, 0.5318], ["Ga", 0.8338, 0.5008, 0.532], ["Ga", 1.0, 0.8331, 0.5318], ["Ga", 0.001, 0.3346, 0.5321], ["N", 0.0, 0.5, 0.5183], ["N", 0.1667, 0.8333, 0.5183], ["N", 0.0, 0.0, 0.5183], ["N", 0.1667, 0.3333, 0.5183], ["N", 0.3333, 0.6667, 0.5183], ["N", 0.3333, 0.1667, 0.5183], ["N", 0.5, 0.5, 0.5183], ["N", 0.6667, 0.8333, 0.5183], ["N", 0.5, 0.0, 0.5183], ["N", 0.6667, 0.3333, 0.5183], ["N", 0.8333, 0.6667, 0.5183], ["N", 0.8333, 0.1667, 0.5183], ["Ga", 0.0, 0.5, 0.4774], ["Ga", 0.1667, 0.8333, 0.4774], ["Ga", 0.0, 0.0, 0.4774], ["Ga", 0.1667, 0.3333, 0.4774], ["Ga", 0.3333, 0.6667, 0.4774], ["Ga", 0.3333, 0.1667, 0.4774], ["Ga", 0.5, 0.5, 0.4774], ["Ga", 0.6667, 0.8333, 0.4774], ["Ga", 0.5, 0.0, 0.4774], ["Ga", 0.6667, 0.3333, 0.4774], ["Ga", 0.8333, 0.6667, 0.4774], ["Ga", 0.8333, 0.1667, 0.4774], ["N", 0.1667, 0.6667, 0.4641], ["N", 0.3333, 1.0, 0.4641], ["N", 0.1667, 0.1667, 0.4641], ["N", 0.3333, 0.5, 0.4641], ["N", 0.5, 0.8333, 0.4641], ["N", 0.5, 0.3333, 0.4641], ["N", 0.6667, 0.6667, 0.4641], ["N", 0.8333, 1.0, 0.4641], ["N", 0.6667, 0.1667, 0.4641], ["N", 0.8333, 0.5, 0.4641], ["N", 0.0, 0.8333, 0.4641], ["N", 1.0, 0.3333, 0.4641], ["Ga", 0.1667, 0.6667, 0.4232], ["Ga", 0.3333, 1.0, 0.4232], ["Ga", 0.1667, 0.1667, 0.4232], ["Ga", 0.3333, 0.5, 0.4232], ["Ga", 0.5, 0.8333, 0.4232], ["Ga", 0.5, 0.3333, 0.4232], ["Ga", 0.6667, 0.6667, 0.4232], ["Ga", 0.8333, 1.0, 0.4232], ["Ga", 0.6667, 0.1667, 0.4232], ["Ga", 0.8333, 0.5, 0.4232], ["Ga", 0.0, 0.8333, 0.4232], ["Ga", 1.0, 0.3333, 0.4232], ["N", 0.0, 0.5, 0.4098], ["N", 0.1667, 0.8333, 0.4098], ["N", 0.0, 0.0, 0.4098], ["N", 0.1667, 0.3333, 0.4098], ["N", 0.3333, 0.6667, 0.4098], ["N", 0.3333, 0.1667, 0.4098], ["N", 0.5, 0.5, 0.4098], ["N", 0.6667, 0.8333, 0.4098], ["N", 0.5, 0.0, 0.4098], ["N", 0.6667, 0.3333, 0.4098], ["N", 0.8333, 0.6667, 0.4098], ["N", 0.8333, 0.1667, 0.4098], ["Ga", 0.0, 0.5, 0.369], ["Ga", 0.1667, 0.8333, 0.369], ["Ga", 0.0, 0.0, 0.369], ["Ga", 0.1667, 0.3333, 0.369], ["Ga", 0.3333, 0.6667, 0.369], ["Ga", 0.3333, 0.1667, 0.369], ["Ga", 0.5, 0.5, 0.369], ["Ga", 0.6667, 0.8333, 0.369], ["Ga", 0.5, 0.0, 0.369], ["Ga", 0.6667, 0.3333, 0.369], ["Ga", 0.8333, 0.6667, 0.369], ["Ga", 0.8333, 0.1667, 0.369], ["N", 0.1667, 0.6667, 0.3556], ["N", 0.3333, 1.0, 0.3556], ["N", 0.1667, 0.1667, 0.3556], ["N", 0.3333, 0.5, 0.3556], ["N", 0.5, 0.8333, 0.3556], ["N", 0.5, 0.3333, 0.3556], ["N", 0.6667, 0.6667, 0.3556], ["N", 0.8333, 1.0, 0.3556], ["N", 0.6667, 0.1667, 0.3556], ["N", 0.8333, 0.5, 0.3556], ["N", 0.0, 0.8333, 0.3556], ["N", 1.0, 0.3333, 0.3556], ["H", 0.3333, 1.0, 0.3343], ["H", 0.1667, 0.1667, 0.3343], ["H", 0.3333, 0.5, 0.3343], ["H", 0.5, 0.8333, 0.3343], ["H", 0.6667, 0.6667, 0.3343], ["H", 0.6667, 0.1667, 0.3343], ["H", 0.8333, 0.5, 0.3343], ["H", 0.0, 0.8333, 0.3343], ["H", 1.0, 0.3333, 0.3343], ["Ga", 0.0008, 0.4985, 0.0077], ["Ga", 0.1633, 0.8322, 0.0002], ["Ga", 0.9989, 0.9963, 0.9998], ["Ga", 0.1645, 0.3281, 0.9985], ["Ga", 0.331, 0.6652, 0.9985], ["Ga", 0.3287, 0.1623, 0.9992], ["Ga", 0.4994, 0.4958, 0.9991], ["Ga", 0.6619, 0.8249, 0.9989], ["Ga", 0.4978, 0.9962, 0.999], ["Ga", 0.6602, 0.3241, 0.9988], ["Ga", 0.8308, 0.6648, 0.9984], ["Ga", 0.8266, 0.1642, 0.9986], ["N", 0.1664, 0.6664, 0.0142], ["N", 0.3315, 0.9976, 0.0131], ["N", 0.1635, 0.1634, 0.0136], ["N", 0.3318, 0.4972, 0.0121], ["N", 0.4981, 0.8295, 0.0128], ["N", 0.4981, 0.3296, 0.0129], ["N", 0.665, 0.6604, 0.0134], ["N", 0.8302, 0.9974, 0.0121], ["N", 0.6627, 0.1631, 0.0137], ["N", 0.8296, 0.4952, 0.0121], ["N", 0.9951, 0.8284, 0.0135], ["N", 0.9976, 0.3289, 0.013], ["Ga", 0.1692, 0.669, 0.055], ["Ga", 0.3339, 0.0005, 0.0537], ["Ga", 0.1665, 0.1661, 0.0539], ["Ga", 0.3335, 0.4998, 0.0532], ["Ga", 0.5003, 0.8333, 0.0535], ["Ga", 0.4994, 0.3328, 0.0536], ["Ga", 0.6662, 0.666, 0.0538], ["Ga", 0.8327, 0.9993, 0.0532], ["Ga", 0.6658, 0.1659, 0.0539], ["Ga", 0.8304, 0.4996, 0.0543], ["Ga", 0.9992, 0.8329, 0.0539], ["Ga", 0.9998, 0.3302, 0.0545], ["N", 0.0, 0.5, 0.0676], ["N", 0.1667, 0.8333, 0.0676], ["N", 0.0, 0.0, 0.0676], ["N", 0.1667, 0.3333, 0.0676], ["N", 0.3333, 0.6667, 0.0676], ["N", 0.3333, 0.1667, 0.0676], ["N", 0.5, 0.5, 0.0676], ["N", 0.6667, 0.8333, 0.0676], ["N", 0.5, 0.0, 0.0676], ["N", 0.6667, 0.3333, 0.0676], ["N", 0.8333, 0.6667, 0.0676], ["N", 0.8333, 0.1667, 0.0676], ["Ga", 0.0, 0.5, 0.1085], ["Ga", 0.1667, 0.8333, 0.1085], ["Ga", 0.0, 0.0, 0.1085], ["Ga", 0.1667, 0.3333, 0.1085], ["Ga", 0.3333, 0.6667, 0.1085], ["Ga", 0.3333, 0.1667, 0.1085], ["Ga", 0.5, 0.5, 0.1085], ["Ga", 0.6667, 0.8333, 0.1085], ["Ga", 0.5, 0.0, 0.1085], ["Ga", 0.6667, 0.3333, 0.1085], ["Ga", 0.8333, 0.6667, 0.1085], ["Ga", 0.8333, 0.1667, 0.1085], ["N", 0.1667, 0.6667, 0.1218], ["N", 0.3333, 1.0, 0.1218], ["N", 0.1667, 0.1667, 0.1218], ["N", 0.3333, 0.5, 0.1218], ["N", 0.5, 0.8333, 0.1218], ["N", 0.5, 0.3333, 0.1218], ["N", 0.6667, 0.6667, 0.1218], ["N", 0.8333, 1.0, 0.1218], ["N", 0.6667, 0.1667, 0.1218], ["N", 0.8333, 0.5, 0.1218], ["N", 0.0, 0.8333, 0.1218], ["N", 1.0, 0.3333, 0.1218], ["Ga", 0.1667, 0.6667, 0.1627], ["Ga", 0.3333, 1.0, 0.1627], ["Ga", 0.1667, 0.1667, 0.1627], ["Ga", 0.3333, 0.5, 0.1627], ["Ga", 0.5, 0.8333, 0.1627], ["Ga", 0.5, 0.3333, 0.1627], ["Ga", 0.6667, 0.6667, 0.1627], ["Ga", 0.8333, 1.0, 0.1627], ["Ga", 0.6667, 0.1667, 0.1627], ["Ga", 0.8333, 0.5, 0.1627], ["Ga", 0.0, 0.8333, 0.1627], ["Ga", 1.0, 0.3333, 0.1627], ["N", 0.0, 0.5, 0.1761], ["N", 0.1667, 0.8333, 0.1761], ["N", 0.0, 0.0, 0.1761], ["N", 0.1667, 0.3333, 0.1761], ["N", 0.3333, 0.6667, 0.1761], ["N", 0.3333, 0.1667, 0.1761], ["N", 0.5, 0.5, 0.1761], ["N", 0.6667, 0.8333, 0.1761], ["N", 0.5, 0.0, 0.1761], ["N", 0.6667, 0.3333, 0.1761], ["N", 0.8333, 0.6667, 0.1761], ["N", 0.8333, 0.1667, 0.1761], ["Ga", 0.0, 0.5, 0.2169], ["Ga", 0.1667, 0.8333, 0.2169], ["Ga", 0.0, 0.0, 0.2169], ["Ga", 0.1667, 0.3333, 0.2169], ["Ga", 0.3333, 0.6667, 0.2169], ["Ga", 0.3333, 0.1667, 0.2169], ["Ga", 0.5, 0.5, 0.2169], ["Ga", 0.6667, 0.8333, 0.2169], ["Ga", 0.5, 0.0, 0.2169], ["Ga", 0.6667, 0.3333, 0.2169], ["Ga", 0.8333, 0.6667, 0.2169], ["Ga", 0.8333, 0.1667, 0.2169], ["N", 0.1667, 0.6667, 0.2303], ["N", 0.3333, 1.0, 0.2303], ["N", 0.1667, 0.1667, 0.2303], ["N", 0.3333, 0.5, 0.2303], ["N", 0.5, 0.8333, 0.2303], ["N", 0.5, 0.3333, 0.2303], ["N", 0.6667, 0.6667, 0.2303], ["N", 0.8333, 1.0, 0.2303], ["N", 0.6667, 0.1667, 0.2303], ["N", 0.8333, 0.5, 0.2303], ["N", 0.0, 0.8333, 0.2303], ["N", 1.0, 0.3333, 0.2303], ["H", 0.3333, 1.0, 0.2516], ["H", 0.1667, 0.1667, 0.2516], ["H", 0.3333, 0.5, 0.2516], ["H", 0.5, 0.8333, 0.2516], ["H", 0.6667, 0.6667, 0.2516], ["H", 0.6667, 0.1667, 0.2516], ["H", 0.8333, 0.5, 0.2516], ["H", 0.0, 0.8333, 0.2516], ["H", 1.0, 0.3333, 0.2516], ["Sc", 0.8402, 0.514, 0.65], ["O", 0.4142, 0.5441, 0.7313], ["O", 0.1515, 0.8208, 0.9626], ["O", 0.7864, 0.5185, 0.7256], ["Sc", 0.5923, 0.4919, 0.7162], ["O", 0.0181, 0.8047, 0.734], ["O", 0.999, 0.1549, 0.6715], ["O", 0.3231, 0.298, 0.9117], ["O", 0.9229, 0.8012, 0.8508], ["O", 0.6221, 0.6586, 0.7937], ["Sc", 0.4632, 0.6484, 0.8182], ["Ca", 0.1697, 0.6754, 0.654], ["O", 0.8753, 0.248, 0.8471], ["O", 0.5641, 0.1199, 0.8495], ["Sc", 0.9803, 0.9513, 0.8811], ["O", 0.2209, 0.0167, 0.8542], ["Ca", 0.5702, 0.0355, 0.7111], ["O", 0.1854, 0.3424, 0.6253], ["Ca", 0.5083, 0.8441, 0.6502], ["O", 0.4977, 0.9955, 0.9609], ["O", 0.5163, 0.0125, 0.6237], ["O", 0.5809, 0.7681, 0.8481], ["O", 0.8322, 0.9831, 0.8646], ["Ca", 0.7957, 0.8683, 0.8235], ["O", 0.2098, 0.683, 0.7316], ["Ca", 0.8262, 0.9948, 0.941], ["O", 0.2166, 0.1741, 0.7749], ["O", 0.1752, 0.019, 0.6705], ["O", 0.9725, 0.0866, 0.7384], ["O", 0.4841, 0.1563, 0.911], ["Sc", 0.5549, 0.6983, 0.7548], ["O", 0.4971, 0.1861, 0.6755], ["Ca", 0.097, 0.8477, 0.8185], ["O", 0.2085, 0.5217, 0.6784], ["Sc", 0.7254, 0.229, 0.8246], ["Sc", 0.3428, 0.1797, 0.6998], ["O", 0.801, 0.1855, 0.723], ["O", 0.6631, 0.5156, 0.6735], ["O", 0.9965, 0.667, 0.9118], ["Ca", 0.9258, 0.4264, 0.7176], ["O", 0.8354, 0.6806, 0.6259], ["O", 0.5088, 0.5107, 0.626], ["O", 0.5293, 0.8332, 0.7324], ["Ca", 0.3215, 0.8364, 0.9376], ["O", 0.2204, 0.0521, 0.728], ["O", 0.1575, 0.8358, 0.6247], ["Sc", 0.8561, 0.1631, 0.8838], ["O", 0.3147, 0.9835, 0.7969], ["O", 0.3745, 0.6917, 0.7847], ["O", 0.0088, 0.0085, 0.6241], ["Ca", 0.0136, 0.3491, 0.6509], ["O", 0.3239, 0.1772, 0.9613], ["Ca", 0.8866, 0.1894, 0.7665], ["O", 0.3075, 0.6613, 0.961], ["O", 0.7345, 0.4199, 0.846], ["Sc", 0.1505, 0.1613, 0.9376], ["O", 0.3986, 0.4728, 0.834], ["Sc", 0.8671, 0.0718, 0.7043], ["Sc", 0.1705, 0.1731, 0.6482], ["Ca", 0.4797, 0.935, 0.7789], ["O", 0.138, 0.9898, 0.9114], ["O", 0.9994, 0.1347, 0.9066], ["Sc", 0.3125, 0.1272, 0.8892], ["O", 0.668, 0.7984, 0.9614], ["Sc", 0.6654, 0.6538, 0.9359], ["Sc", 0.6461, 0.1369, 0.9355], ["Sc", 0.3797, 0.1501, 0.7662], ["O", 0.9936, 0.5137, 0.6251], ["O", 0.5189, 0.6526, 0.908], ["O", 0.3384, 0.3254, 0.6723], ["O", 0.6719, 0.3561, 0.6252], ["Ca", 0.5741, 0.441, 0.82], ["O", 0.7055, 0.6932, 0.7316], ["Ca", 0.8606, 0.6658, 0.7693], ["Sc", 0.0099, 0.8489, 0.649], ["Sc", 0.1667, 0.6037, 0.7709], ["O", 0.3469, 0.8494, 0.6848], ["O", 0.9492, 0.8792, 0.7891], ["O", 0.3432, 0.1885, 0.6242], ["Sc", 0.0081, 0.8143, 0.9372], ["O", 0.652, 0.3128, 0.9599], ["Sc", 0.6541, 0.8356, 0.8863], ["Ca", 0.3281, 0.5046, 0.9387], ["O", 0.4106, 0.0081, 0.7411], ["Ca", 0.4488, 0.4652, 0.8787], ["O", 0.6757, 0.0029, 0.9077], ["O", 0.6801, 0.8361, 0.6245], ["Ca", 0.6835, 0.1855, 0.651], ["O", 0.1569, 0.3181, 0.9605], ["O", 0.8324, 0.6545, 0.9595], ["O", 0.8078, 0.1676, 0.9608], ["Ca", 0.8468, 0.4721, 0.9346], ["O", 0.8539, 0.376, 0.6732], ["Sc", 0.5076, 0.3442, 0.6479], ["O", 0.4495, 0.2759, 0.8606], ["O", 0.7037, 0.0102, 0.6742], ["Ca", 0.2282, 0.3361, 0.7464], ["Ca", 0.8534, 0.6112, 0.8757], ["O", 0.007, 0.9902, 0.9613], ["O", 0.7803, 0.2863, 0.9044], ["Sc", 0.0634, 0.996, 0.7572], ["Sc", 0.3995, 0.1155, 0.8305], ["O", 0.8426, 0.8399, 0.6727], ["Sc", 0.489, 0.3127, 0.9387], ["O", 0.9856, 0.6873, 0.6745], ["O", 0.7008, 0.094, 0.7932], ["O", 0.4496, 0.3087, 0.7318], ["Sc", 0.8392, 0.0073, 0.6449], ["O", 0.5007, 0.6629, 0.6733], ["O", 0.8209, 0.812, 0.9088], ["O", 0.3331, 0.6594, 0.6257], ["O", 0.5073, 0.49, 0.9598], ["O", 0.6505, 0.4678, 0.9075], ["Sc", 0.3401, 0.5075, 0.6512], ["Sc", 0.364, 0.6725, 0.7079], ["Sc", 0.8714, 0.7145, 0.7065], ["Sc", 0.6692, 0.679, 0.6512], ["O", 0.5198, 0.2509, 0.7976], ["O", 0.0686, 0.4061, 0.757], ["Sc", 0.6294, 0.2887, 0.8787], ["Ca", 0.343, 0.0055, 0.6472], ["O", 0.0409, 0.6529, 0.7888], ["Sc", 0.2287, 0.8682, 0.7209], ["O", 0.8448, 0.1675, 0.6238]]}, "definitions": "The barrier for holes is the channel's valence edge less the insulator's, and that for electrons is the insulator's conduction edge less the channel's. By our own rule, the glass's valence edge passes over one filled level for every 20 anions, which in oxides usually puts it 0.2 to 0.7 eV under the highest, and with nitrogen can put it further. Its conduction edge passes over up to as many empty levels that are spread over fewer than ten atoms.", "run_times": ["r²SCAN and HSE06 on the channel's crystal (4 atoms): 11 s on 16 vCPUs (Intel Xeon).", "melt, quench and vibrations of the glass with PET-MAD, 6 runs (108 atoms): 1,747 to 2,456 s each on 4 vCPUs (AMD EPYC).", "r²SCAN relaxation of the glass in the DFT code, 6 runs (108 atoms): 150 to 743 s each on 16 vCPUs (AMD EPYC, Intel Xeon).", "levels of the glass in the DFT code, once with HSE06 and twice with dielectric-dependent PBE0, 6 runs (108 atoms): 341 to 473 s each on 16 vCPUs (AMD EPYC, Intel Xeon).", "melt and quench of the insulator on the channel with PET-MAD, 10 runs (292 atoms): 1,396 to 2,724 s each on 16 vCPUs (AMD EPYC).", "r²SCAN relaxation of the stack in the DFT code, 10 runs (382 atoms): 433 to 1,124 s each on 16 vCPUs (Intel Xeon)."]}